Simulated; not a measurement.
{"formula": "Cr(Se2O5)(HSeO3)", "space_group": "Pnma", "property": "electric field gradients and quadrupole couplings", "method": {"name": "r²SCAN+U (U = 1 eV on Cr)", "program": "dft", "known_error": "In our tests on 74 crystals, none a known magnet or with a U, 83 quadrupole couplings lay typically 10% from the measured ones, but small ones can be far off, and in four salts with nearly degenerate d orbitals Fe's Mössbauer splittings were mostly 1.6 to 3 times too large."}, "notes": ["The gradients are for atoms at rest. Vzz is the tensor's principal value of largest size. A coupling is the size of eQVzz/h, for the isotope's tabulated quadrupole moment Q (Stone, IAEA, INDC(NDS)-0833, 2021). A site's number counts its element's sites in the structure's order.", "The gradients are those of the magnetic state, whose order, uneven filling of the orbitals or slight distortion can give a site a gradient or an asymmetry that the structure's symmetry forbids. Where it makes a site's atoms differ, the largest is given. An NQR line leaves out the hyperfine field of that order, which would split it.", "Our tests had no ²H. Where water or a CH₃, NH₃ or NH₄ group turns, a measured coupling is an average, and can be far smaller.", "The remaining notes are on the crystal's structure and ground state.", "In our tests on oxides, the gap in r²SCAN with a U missed measured ones by 0.5 eV on average, and was about as often too wide as too narrow.", "r²SCAN+U can choose the wrong magnetic order, or give one to a crystal that really has none."], "caution": "Some of these results are doubtful; see the notes after them.", "structure": {"cell": {"a": 8.852, "b": 11.273, "c": 7.598}, "sites": [["Cr", "4a", 0, 0, 0], ["H", "4c", 0.134, 0.25, 0.4469], ["Se", "4c", 0.4869, 0.25, 0.3046], ["Se", "8d", 0.2206, 0.6074, 0.2931], ["O", "4c", 0.0258, 0.25, 0.4236], ["O", "4c", 0.1852, 0.25, 0.7797], ["O", "8d", 0.0951, 0.1348, 0.1282], ["O", "8d", 0.1176, 0.0308, 0.7836], ["O", "8d", 0.1665, 0.6031, 0.0811]], "relaxed_in": "r²SCAN+U (U = 1 eV on Cr)", "starting_structure": "a calculated one from the Materials Project"}, "values": {"sites": {"Cr": {"Vzz_1e21_V_per_m2": 0.7, "asymmetry": 0.78, "isotope": "53Cr", "quadrupole_coupling_size_MHz": 2.54, "highest_NQR_line_MHz": 1.4}, "H": {"Vzz_1e21_V_per_m2": 4.0, "asymmetry": 0.11, "isotope": "2H", "quadrupole_coupling_size_MHz": 0.277, "highest_NQR_line_MHz": 0.215}, "Se1": {"Vzz_1e21_V_per_m2": -37.5, "asymmetry": 0.35}, "Se2": {"Vzz_1e21_V_per_m2": -35.7, "asymmetry": 0.45}, "O1": {"Vzz_1e21_V_per_m2": -15.0, "asymmetry": 0.9, "Vzz_axis": "along b", "isotope": "17O", "quadrupole_coupling_size_MHz": 9.27, "highest_NQR_line_MHz": 2.49}, "O2": {"Vzz_1e21_V_per_m2": -14.6, "asymmetry": 0.99, "isotope": "17O", "quadrupole_coupling_size_MHz": 9.05, "highest_NQR_line_MHz": 2.4}, "O3": {"Vzz_1e21_V_per_m2": 14.4, "asymmetry": 0.3, "Vzz_axis": "towards a neighbouring Se", "isotope": "17O", "quadrupole_coupling_size_MHz": 8.9, "highest_NQR_line_MHz": 2.62}, "O4": {"Vzz_1e21_V_per_m2": 13.9, "asymmetry": 0.24, "Vzz_axis": "towards a neighbouring Se", "isotope": "17O", "quadrupole_coupling_size_MHz": 8.6, "highest_NQR_line_MHz": 2.55}, "O5": {"Vzz_1e21_V_per_m2": 13.9, "asymmetry": 0.35, "Vzz_axis": "towards a neighbouring Se", "isotope": "17O", "quadrupole_coupling_size_MHz": 8.62, "highest_NQR_line_MHz": 2.53}}}, "ground_state": {"method": "r²SCAN+U", "program": "dft", "energy_above_hull_meV_per_atom": 8, "magnetic_order": "antiferromagnetic"}, "notes_on_the_results": {"notes": ["By Löwdin's projections, O1's p orbital along the axis of Vzz holds 1.90 electrons, and the two across it 1.53 each on average; O2's p orbital along the axis of Vzz holds 1.87 electrons, and the two across it 1.50 each on average; O3's p orbital along the axis of Vzz holds 1.40 electrons, and the two across it 1.79 each on average. These counts move charge from anions to cations, so they compare only between sites with like neighbours, and to about 0.03 electron. In our tests such counts followed large changes of a gradient, but not always those of about 10%.", "Where the asymmetry is near 1, Vzz's sign and axis say little.", "The remaining notes are on the crystal's structure and ground state.", "The crystal lies 8 meV per atom above another structure of this formula, one from the Materials Project in space group P2_1/c."]}, "run_times": {"this_property": ["r²SCAN+U single point with electric field gradients (52 atoms, 72 k-points, spin-polarised): 86 s on 16 vCPUs (AMD EPYC).", "r²SCAN+U single point (52 atoms, 72 k-points, spin-polarised): 82 s on 16 vCPUs (AMD EPYC).", "Together these used 45 vCPU-minutes."]}}